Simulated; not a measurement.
{"formula": "Ca2SiO4", "space_group": "P2_1/c", "property": "Seebeck coefficient against doping and temperature", "of": {"carriers": "electrons"}, "method": {"name": "Boltzmann equation at a constant relaxation time, on r²SCAN's bands with spin–orbit coupling", "program": "The DFT code and BoltzTraP2 26.3.1", "known_error": "In our only tests with gaps over 1 eV in r²SCAN, on three oxides and TiCoSb, whose gaps reach 2.2 eV, it fell short of all 14 measured coefficients, typically by a third. Our checks add no k-points between the lines that a note describes, so a value can occasionally be off by several times what they show, above all where many bands cross near an edge, as in a supercell."}, "notes": ["Each mass is that of one parabolic band with as many electrons and the same conductivity or Seebeck coefficient.", "The values without an axis are for grains of all orientations side by side. In so low a symmetry the axes are the conductivity's principal ones, which are found anew at each doping and temperature.", "While one sign of carrier conducts, the coefficient depends on how the relaxation time changes with energy, and not on its length. The second set of values has scattering in proportion to the density of states, which in doped crystals missed measurements by more, nearly always falling short, and sometimes had the wrong sign.", "The highest power factor is sought among the dopings of 10¹⁷ to 10²¹ per cm³ that give the coefficient the carriers' own sign, and leave the Fermi level within 0.5 eV of the gap.", "Doping only moves the Fermi level in the static crystal's bands, which is crude at 10²¹ per cm³. Phonon drag and polarons are left out, and whether the crystal can be so doped or so heated isn't calculated.", "The remaining notes are on the crystal's structure and ground state.", "A real form can lie above another if it is made at high pressure or temperature. DFT can also misrank two forms, as r²SCAN puts rutile above anatase, and hcp Co above bcc.", "The gap in r²SCAN is typically 20 to 30% too narrow, by our tests."], "values": {"net_doping_per_cm3": [1e+18, 1e+19, 1e+20, 1e+21], "seebeck_coefficient_microvolt_per_K": {"300 K": [-408, -217, -70, null], "600 K": [-498, -303, -128, null], "900 K": [-552, -356, -171, null]}, "seebeck_coefficient_with_scattering_by_density_of_states_microvolt_per_K": {"300 K": [-363, -176, -44, null], "600 K": [-450, -256, -88, null], "900 K": [-502, -305, -126, null]}, "seebeck_coefficient_by_axis_microvolt_per_K": {"best conducting": {"300 K": [-408, -217, -71, null], "600 K": [-499, -303, -129, null], "900 K": [-553, -356, -172, null]}, "second": {"300 K": [null, null, -70, null], "600 K": [-498, -303, -128, null], "900 K": [-552, -356, -171, null]}, "third": {"300 K": [-409, -218, -68, null], "600 K": [-498, -302, -126, null], "900 K": [-552, -355, -171, null]}}, "conductivity_over_relaxation_time_1e18_per_ohm_m_s": {"300 K": [0.054, 0.53, 5.1, null], "600 K": [0.052, 0.52, 5.0, null], "900 K": [0.05, 0.5, 4.8, null]}, "conductivity_over_relaxation_time_by_axis_1e18_per_ohm_m_s": {"best conducting": {"300 K": [0.056, 0.56, 5.3, null], "600 K": [0.054, 0.54, 5.2, null], "900 K": [0.052, 0.52, 5.1, null]}, "second": {"300 K": [null, null, 5.0, null], "600 K": [0.051, 0.51, 4.9, null], "900 K": [0.05, 0.49, 4.8, null]}, "third": {"300 K": [0.052, 0.52, 5.0, null], "600 K": [0.05, 0.5, 4.8, null], "900 K": [0.048, 0.48, 4.6, null]}}, "fermi_level_above_the_conduction_band_bottom_eV": {"300 K": [-0.06, 0.01, 0.14, null], "600 K": [-0.17, -0.04, 0.13, null], "900 K": [-0.3, -0.12, 0.1, null]}, "conductivity_mass_in_electron_masses": {"300 K": [0.53, 0.53, 0.55, null], "600 K": [0.54, 0.55, 0.57, null], "900 K": [0.56, 0.56, 0.58, null]}, "seebeck_mass_in_electron_masses": {"300 K": [0.52, 0.52, 0.52, null], "600 K": [0.52, 0.52, 0.53, null], "900 K": [0.53, 0.53, 0.54, null]}, "highest_power_factor_over_relaxation_time_1e10_W_per_m_K2_s": {"300 K": 3.0, "600 K": 8.1, "900 K": 15}, "doping_at_that_power_factor_per_cm3": {"300 K": 3e+19, "600 K": 9e+19, "900 K": 2e+20}, "seebeck_coefficient_at_that_power_factor_microvolt_per_K": {"300 K": -134, "600 K": -133, "900 K": -133}, "gap_of_these_bands_eV": 5.05}, "structure": {"cell": {"a": 8.336, "b": 9.636, "c": 9.965, "beta": 97.06}, "sites": [["Ca", "4e", 0.1234, 0.0491, 0.2904], ["Ca", "4e", 0.1716, 0.0788, 0.9284], ["Ca", "4e", 0.3206, 0.0745, 0.5965], ["Ca", "4e", 0.3996, 0.7171, 0.5624], ["Si", "4e", 0.0199, 0.7042, 0.9299], ["Si", "4e", 0.4519, 0.0691, 0.1934], ["O", "4e", 0.0659, 0.1217, 0.7042], ["O", "4e", 0.0393, 0.6304, 0.4019], ["O", "4e", 0.1136, 0.1926, 0.4627], ["O", "4e", 0.1912, 0.6275, -0.0174], ["O", "4e", 0.2868, -0.0139, 0.1337], ["O", "4e", 0.4006, 0.0355, 0.8308], ["O", "4e", 0.4508, 0.0905, 0.3572], ["O", "4e", 0.4611, 0.217, 0.1172]], "relaxed_in": "r²SCAN", "starting_structure": "a measured one from the Crystallography Open Database"}, "ground_state": {"method": "r²SCAN", "program": "dft", "energy_above_hull_meV_per_atom": 16, "magnetic_order": "none"}, "notes_on_the_results": {"notes": ["The bands have a gap of 5.05 eV, against a gap of 5.05 eV without spin–orbit coupling.", "Within 0.3 eV of their bottom, the conduction bands have minima at Γ (one valley).", "The sums count the calculated bands' states within 1.2 eV of the band edges, with BoltzTraP2's limit on the Fermi function's argument (fd._FD_XMAX) set to 60. For the second set, our script finds the mean squared velocity at each energy in bins of 0.005 meV, on up to eight randomly shifted k-meshes.", "BoltzTraP2 interpolated the bands from 277 k-points that symmetry leaves distinct, and misses further points near the edges by about 2 meV. The crystal's lattice planes lie up to 9.9 Å apart, so each k-point near a band edge was put on a line of 12 across the zone, at right angles to those planes. As a check, the sums were repeated with lines of half as many, and with a Fourier series that is smoother from one line to the next, each time with other random shifts. That changes the given tables of Seebeck coefficients and conductivities by 4% or less, with a coefficient's size taken as at least 86 μV/K and at most 500. Any that it changes by over 5%, or doesn't give, is null, as is an axis's coefficient wherever its conductivity is. So is any mass or power factor that rests on one, or itself changes by over 10%, or whose best doping isn't settled.", "A Seebeck coefficient is also null where the Fermi level would lie over 0.5 eV beyond the gap, which wasn't calculated.", "The remaining notes are on the crystal's structure and ground state.", "The crystal lies 16 meV per atom above another structure of this formula, a measured one (COD 9014595) in space group Pnma."]}, "run_times": {"this_property": ["r²SCAN+SOC single point with band energies, 3 runs (56 atoms, 12 k-points): from 74 s (bands at 20 k-points) to 7.0 min (bands at 68 k-points) on 16 vCPUs (Intel Xeon), summing to 10 min.", "r²SCAN+SOC single point with band energies, 2 runs (56 atoms, 12 k-points, bands at 97 k-points): 5.8 to 27 min each on 16 vCPUs (Intel Xeon).", "BoltzTraP2, band interpolation and Boltzmann transport, 3 runs (56 atoms, 38 bands): from 27 s (277 irreducible k-points) to 33 s (184 irreducible k-points) on 4 vCPUs (AMD EPYC), summing to 90 s.", "BoltzTraP2, band interpolation and search for valleys (56 atoms, 38 bands, 89 irreducible k-points): 2 s on 4 vCPUs (AMD EPYC).", "Together these used 12 vCPU-hours."]}}